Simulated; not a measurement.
{"material": "amorphous Ni₆₈Si₂₇Ta₅", "family": "amorphous metals", "design": {"base": "Ni", "second": "Ta", "second_percent": 5, "third": "Si", "third_percent": 27, "fourth": null, "fourth_percent": 0}, "nominal_atomic_percent": {"Ni": 68.0, "Si": 27.0, "Ta": 5.0}, "method": "One cell of this glass, which learned potentials quenched from the melt and DFT then relaxed. One cell's values scatter about the glass's. So fast a quench leaves more disorder than a real glass has, and the composition may really crystallise or unmix. VASP then calculated the cells in r²SCAN at one k-point, without spin. A cell counts as relaxed if no force is over 0.15 eV/Å. A learned potential proposes how the ions follow a strain, and directions in which it slides are pinned. That can leave one cell's modulus a fifth too high. The moduli are Voigt's averages, an upper bound. Neighbours are counted within the mean of their solid-angle shells, and their means are over the atoms. The mean bond length is over all those pairs. The check against measurements used each kind of bond's median instead, and not this mean. The formation energy is from the elements' crystals and molecules, whose runs had their own cutoff and k-meshes, with no correction.", "check_against_measurements": {"summary": "Against measurements on amorphous metals, this method's mean error, and its root-mean-square error in a change, were: density 3% high and 9% (31 cases); Young's modulus 9% low and 17% (58 cases, and 2 with no value). Over amorphous materials of all sorts, they were 1% high and 2% for 50 bond lengths, and 1% high and 13% for 53 coordination numbers. No formation energy or thermal conductivity was compared. Magnetisations were compared almost only for alloys rich in Fe, Co and Ni. The spins start parallel, so a dilute alloy can keep a moment here and really be no ferromagnet, as Co₄₅Y₅₅ did, with 0.12 T.", "properties": {"density": {"bar": "missed, with an error in a change of 9%, against a bar of 5.5% and 80% for predicting no change", "least_change_taken_as_resolved": "10%"}, "Young's modulus": {"bar": "missed, with an error in a change of 17% (20% among films), against a bar of 11% and 81% for predicting no change", "least_change_taken_as_resolved": "22%"}}}, "atoms_in_the_cell": {"Ni": 69, "Si": 27, "Ta": 6}, "density_g_per_cm3": 8.507, "youngs_modulus_gpa": null, "mean_coordination": 12.118, "mean_bond_length_angstrom": 2.544, "formation_energy_ev_per_atom": -0.373, "bulk_modulus_gpa": null, "shear_modulus_gpa": null, "failures": [], "structure_from_the_learned_potential": {"cubic_cell_side_angstrom": 10.523, "positions_angstrom": {"Ni": [[6.822, 0.492, 4.434], [0.208, 1.684, 4.404], [1.134, 3.899, 10.189], [6.19, 7.596, 0.661], [9.031, 10.191, 8.003], [1.833, 2.78, 8.206], [5.734, 7.318, 6.641], [8.658, 2.755, 5.682], [3.376, 9.14, 3.287], [1.805, 9.029, 0.123], [0.481, 3.929, 5.602], [2.92, 0.74, 9.729], [1.948, 6.7, 9.927], [7.04, 1.005, 1.996], [2.768, 4.812, 5.212], [7.184, 6.912, 2.961], [0.75, 0.032, 8.922], [5.454, 5.478, 1.918], [8.312, 2.135, 8.425], [3.028, 2.246, 1.299], [3.021, 0.665, 4.86], [6.315, 2.88, 3.529], [9.461, 5.899, 9.513], [0.574, 9.455, 6.787], [1.796, 0.502, 2.649], [9.942, 3.896, 7.844], [3.612, 7.659, 1.171], [7.926, 7.076, 5.302], [8.861, 0.258, 10.304], [9.764, 3.691, 3.435], [8.351, 8.848, 1.691], [4.656, 9.522, 7.492], [3.154, 4.981, 8.748], [2.638, 0.602, 7.252], [10.173, 8.328, 4.714], [5.608, 5.334, 8.442], [1.215, 4.959, 3.326], [9.705, 10.344, 3.114], [7.916, 6.816, 7.833], [6.902, 5.172, 10.427], [4.107, 7.33, 8.605], [5.277, 5.249, 4.461], [5.147, 0.981, 0.285], [1.073, 8.492, 2.669], [3.837, 7.14, 5.096], [4.592, 9.274, 9.984], [2.714, 9.03, 5.882], [6.639, 0.229, 8.752], [9.105, 10.501, 5.45], [0.967, 1.134, 0.516], [5.936, 2.975, 9.128], [3.082, 4.769, 0.942], [8.295, 8.267, 9.816], [6.754, 5.139, 6.424], [7.045, 9.379, 6.559], [10.428, 6.56, 6.505], [7.65, 4.81, 4.24], [5.188, 1.05, 6.237], [8.974, 3.666, 10.245], [10.228, 5.006, 1.314], [4.302, 2.851, 4.857], [5.415, 3.182, 1.129], [2.215, 6.953, 7.127], [3.212, 6.102, 3.079], [4.254, 3.298, 7.278], [5.909, 9.388, 2.554], [2.221, 2.764, 3.653], [10.334, 7.501, 0.749], [9.393, 1.927, 1.518]], "Si": [[6.279, 8.259, 8.668], [10.367, 2.102, 9.418], [3.414, 10.164, 1.216], [10.41, 9.77, 1.061], [2.562, 9.053, 8.361], [7.504, 1.037, 6.692], [4.641, 6.0, 10.372], [4.622, 1.176, 8.405], [2.366, 2.611, 5.985], [4.049, 3.935, 2.897], [8.511, 1.801, 3.59], [0.961, 5.416, 8.287], [8.307, 6.562, 0.961], [7.891, 8.969, 3.944], [6.275, 3.087, 5.824], [7.338, 2.014, 0.033], [7.754, 4.454, 8.403], [3.679, 3.07, 9.803], [1.571, 6.483, 1.62], [1.554, 6.908, 4.784], [8.979, 5.014, 5.984], [4.988, 7.393, 3.066], [9.062, 8.402, 6.685], [1.077, 10.052, 4.555], [0.868, 3.033, 1.866], [4.217, 5.627, 6.74], [6.76, 9.825, 0.345]], "Ta": [[7.792, 4.036, 1.912], [0.083, 1.451, 6.863], [0.057, 8.1, 8.857], [4.587, 1.161, 3.001], [5.101, 9.276, 5.045], [9.647, 6.34, 3.374]]}}, "structure_relaxed_by_dft": {"cubic_cell_side_angstrom": 10.478, "positions_angstrom": {"Ni": [[6.756, 0.623, 4.467], [0.287, 2.04, 4.326], [0.723, 3.986, 0.004], [5.964, 7.414, 0.248], [9.013, 9.911, 7.882], [1.687, 2.899, 8.331], [5.697, 7.224, 6.519], [8.464, 3.167, 6.227], [3.135, 9.217, 3.498], [1.932, 8.601, 10.328], [0.283, 3.943, 5.959], [2.699, 0.805, 9.727], [1.724, 6.201, 9.789], [7.191, 0.574, 2.026], [2.417, 5.015, 5.699], [6.712, 7.611, 2.784], [0.625, 10.344, 9.045], [5.486, 5.61, 1.819], [8.247, 1.987, 8.482], [2.934, 2.145, 1.266], [3.619, 0.879, 4.964], [6.746, 3.089, 4.391], [9.225, 5.747, 9.5], [0.675, 9.428, 6.825], [1.956, 0.772, 2.986], [9.922, 3.735, 8.254], [3.445, 7.131, 1.0], [7.573, 7.3, 5.013], [8.841, 0.242, 10.279], [9.188, 3.691, 3.776], [8.4, 8.769, 1.502], [4.737, 9.299, 7.388], [3.265, 4.922, 8.336], [2.465, 0.735, 7.206], [0.588, 8.774, 4.527], [5.794, 5.531, 8.279], [0.722, 4.986, 3.737], [9.992, 10.256, 2.826], [8.128, 6.884, 7.494], [6.847, 4.971, 10.374], [4.104, 7.252, 8.833], [5.489, 5.663, 4.305], [5.095, 0.952, 0.344], [1.308, 8.342, 2.208], [3.768, 7.115, 5.13], [4.419, 9.332, 9.929], [2.875, 9.137, 5.917], [6.626, 0.101, 8.655], [9.335, 0.006, 5.243], [0.898, 0.776, 0.889], [5.908, 2.974, 9.039], [2.97, 4.522, 1.038], [8.267, 8.126, 9.686], [6.919, 5.109, 6.118], [7.131, 9.277, 6.469], [0.221, 6.599, 5.992], [7.686, 5.485, 3.369], [5.435, 0.953, 6.451], [8.689, 3.484, 10.349], [9.656, 4.875, 1.695], [4.472, 3.332, 5.191], [5.143, 3.286, 0.895], [2.274, 7.106, 7.264], [3.11, 5.592, 3.201], [3.978, 2.734, 7.459], [5.141, 9.383, 1.923], [2.623, 3.077, 3.62], [10.221, 7.113, 0.666], [9.457, 2.058, 1.661]], "Si": [[6.316, 8.084, 8.513], [10.385, 1.97, 9.691], [3.045, 10.113, 1.286], [10.373, 9.303, 0.605], [2.603, 9.148, 8.277], [7.718, 0.979, 6.588], [4.546, 5.478, 10.208], [4.519, 0.821, 8.513], [2.242, 2.681, 5.87], [4.709, 3.908, 3.035], [8.591, 1.564, 3.685], [1.018, 5.228, 7.801], [7.982, 6.457, 1.118], [7.921, 9.317, 3.689], [6.167, 3.093, 6.774], [7.171, 1.775, 0.036], [7.795, 4.431, 8.236], [3.541, 3.033, 9.721], [1.374, 6.001, 1.681], [1.755, 6.982, 4.342], [8.988, 5.316, 5.301], [4.504, 7.374, 2.962], [9.264, 8.338, 6.095], [1.44, 0.271, 5.074], [0.929, 3.081, 2.161], [4.491, 5.323, 6.428], [6.691, 9.623, 0.239]], "Ta": [[7.311, 3.502, 2.042], [10.42, 1.522, 7.023], [0.041, 7.763, 8.588], [4.766, 1.312, 2.889], [5.299, 9.125, 4.802], [9.619, 7.157, 3.263]]}}, "notes_on_the_results": {"why_null": "Values of youngs_modulus_gpa, bulk_modulus_gpa and shear_modulus_gpa that aren't known to be sound are left out."}, "run_times": ["melt and quench on the learned potential PET-MAD-S 1.6, 6 runs (98 to 102 atoms): 5,071 to 9,513 s each on 4 vCPUs (AMD EPYC, Intel Xeon).", "r²SCAN relaxation in VASP, 6 runs (98 to 102 atoms): 803 to 2,972 s each on 16 vCPUs (AMD EPYC, Intel Xeon).", "r²SCAN elastic constants in VASP, 6 runs (98 to 102 atoms): 827 to 2,228 s each on 16 vCPUs (AMD EPYC, Intel Xeon)."]}